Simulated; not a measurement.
{"formula": "CaY2Mg", "space_group": "P4mm", "property": "magnetic ground state among collinear orders", "method": {"name": "r²SCAN", "program": "dft", "known_error": "On metals with no moment on V to Ni or in an f shell in our tests, it told rightly whether a magnet has a net moment or is an antiferromagnet in 4 of 7, gave moments to 7 of 18 that have no magnetic order, and made weak magnets' moments several times too large. Its competing phases and elements may have used any of our builds. Put on one zero, their energies agreed within 0.13 meV per atom in nine of ten, but about one magnetic run in fifty ended in another state."}, "notes": ["The moments are spins alone, and a site's is that within a sphere whose radius is about 0.4 of its atom's shortest bond.", "A label such as Y1 counts that element's sites, in the structure's order.", "r²SCAN can give a metal moments that are too large, or that the real one lacks, and can choose the wrong order."], "caution": "Some of these results are doubtful; see the notes after them.", "values": {"magnetic_order": "ferromagnetic", "kind_of_order_is_decided_in_this_method": false, "net_moment_μB_per_formula_unit": 1.21, "magnetisation_T": 0.11, "site_moments_μB": {"Y1": 0.26, "Y2": 0.39}, "spin_polarisation_at_fermi_level_percent": -23, "list_of_orders": [{"order": "parallel spins", "energy_meV_per_magnetic_atom": 0}, {"order": "spins opposed in none of the Y1–Y2 pairs at 3.55 Å and all at 7.69 Å", "energy_meV_per_magnetic_atom": 0.8}, {"order": "spins opposed in 1/4 of the Y1–Y2 pairs at 3.55 Å and 1/4 at 7.69 Å", "energy_meV_per_magnetic_atom": 16.1}, {"order": "no moments", "energy_meV_per_magnetic_atom": 41}]}, "structure": {"cell": {"a": 3.696, "c": 9.606}, "sites": [["Ca", "1a", 0, 0, 0], ["Y", "1a", 0, 0, 0.4519], ["Y", "1b", 0.5, 0.5, 0.7019], ["Mg", "1b", 0.5, 0.5, 0.234]], "relaxed_in": "r²SCAN", "starting_structure": "a calculated one from the Alexandria database"}, "ground_state": {"method": "r²SCAN", "program": "dft", "energy_above_hull_meV_per_atom": 56}, "notes_on_the_results": {"notes": ["By their coarse meshes of k-points, the list's energies can be several meV off.", "The polarisation is averaged over about 0.1 eV, and is negative since it favours the minority spin.", "The magnetic order is undecided, since the lowest states are too close to rank with confidence. One of them has opposed spins and no net moment, and the values are for another.", "No state is clearly lower than this one, of those found from eight collinear starts. The list's distances and energies, per Y, are from rougher runs with fewer k-points, on the structure relaxed from parallel spins. With the full k-points, and relaxed only where that promised a gain, the best other state lies 0.2 meV per Y lower. That is so slight that parallel spins are shown by convention."]}}